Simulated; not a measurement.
{"formula": "Mg6SeS5", "space_group": "C2/m", "property": "large polarons", "method": {"name": "r²SCAN, by Fröhlich's model and Feynman's solution of it, from the band masses, the Born charges and the vibrations at Γ", "program": "dft", "known_error": "In our tests on six simple semiconductors and halides, the electrons' coupling lay within 20% of the value that follows from measurements in five (listed by Devreese, arXiv:cond-mat/0004497) and was half of it in CuCl (whose measured phonon we took from memory), and holes, edges of d or f bands and compounds of Pb, Bi or Po weren't tested."}, "notes": ["Spin–orbit coupling is left out. Where an edge is made of the levels of Se, other than s levels, it can change that carrier's mass severalfold, and the other values change with the mass.", "Masses are in electron masses, at the polar phonons' energy from each band edge, and α is the Fröhlich coupling. The model leaves out short-range forces, which can trap a carrier whatever its α.", "Here k is in the reciprocal vectors of the cell that is given.", "The remaining notes are on the crystal's structure and ground state.", "The gap in r²SCAN is typically 20 to 30% too narrow, by our tests."], "caution": "Some of these results are doubtful; see the notes after them.", "values": {"electron_frohlich_coupling": null, "electron_polaron_binding_meV": null, "electron_polaron_mass_m_e": null, "hole_frohlich_coupling": 2.56, "hole_polaron_binding_meV": 126, "hole_polaron_mass_m_e": null, "mean_longitudinal_polar_phonon_meV": 48}, "structure": {"cell": {"a": 6.431, "b": 11.138, "c": 6.429, "beta": 109.48}, "sites": [["Mg", "4i", 0.2569, 0, 0.7463], ["Mg", "8j", 0.245, 0.3293, 0.7474], ["Se", "2a", 0, 0, 0], ["S", "2d", 0, 0.5, 0.5], ["S", "4g", 0, 0.3336, 0], ["S", "4h", 0, 0.1667, 0.5]], "relaxed_in": "r²SCAN", "starting_structure": "a calculated one from the Alexandria database"}, "ground_state": {"method": "r²SCAN", "program": "dft", "energy_above_hull_meV_per_atom": 9, "magnetic_order": "none"}, "notes_on_the_results": {"notes": ["ε∞ is 5.04 and ε₀ is 15.3, and 1/ε∞ − 1/ε₀, as a mean over directions, is 0.133. The longitudinal polar modes that screen most lie at about 49 meV.", "Electrons, at the zone-boundary point k = (0.5, 0.5, −0.5): the conductivity mass is 0.35, and α uses ⟨√m⟩² = 0.35. Summed over the polar modes, α is 1.34, and with a mean phonon of 48 meV the length √(ħ/2mω) is 15.0 Å. The polaron is bound by 64.9 meV, and its mass is 0.45. None of these numbers for the electrons counts as a value, since in r²SCAN another valley at the zone-boundary point k = (0, 1, 0), or a flat stretch of the band, lies within 0.05 eV of their edge, and the model leaves that out.", "Holes, at Γ: the conductivity mass is 1.1, and α uses ⟨√m⟩² = 1.3, over 3 bands. Summed over the polar modes, α is 2.56, and with a mean phonon of 48 meV the length √(ħ/2mω) is 7.9 Å. The polaron is bound by 126 meV, and its mass is 1.9. The bands' mixing, which is left out, would make the polaron heavier. By direction and band, the masses run from about 0.21 to 5.6 or more, so one mass stands for them only roughly. The conductivity mass and the polaron's mass are unsure, since they depend on how the band is interpolated and averaged between the calculated directions. The band is no ellipsoid, and by a rough estimate its warping could change the polaron's mass by over a fifth. So the polaron's mass counts as no value. By another interpolation of the bands, summed over the whole zone with any other valleys, the conductivity mass is about 0.99 instead.", "Each band within 0.12 eV of an edge is calculated out to 0.4 Å⁻¹ from it, and interpolated smoothly between the calculated directions. The conductivity mass is from the carriers' mean squared speed in those bands, by Boltzmann's weights. Their kT is set to two fifths of the phonons' energy, so that a parabolic band's current would be carried at that energy.", "For the coupling and the range of masses, a band is taken as a parabola in each direction, which understates α and the polaron's mass where it flattens further out. Where it doesn't reach the phonons' energy, the parabola is fitted where it comes nearest to that, and is rough. In the coupling, a split-off band counts by its Boltzmann factor at 300 K, or is left out if it's over 0.04 eV away and flat in some direction. A polaron's mass is the conductivity mass times the factor that Feynman's whole solution gives for the ellipsoid that best fits its band."]}, "run_times": {"this_property": ["r²SCAN DFPT Γ-point phonons, permittivity and Born charges with their ground state (12 atoms, 36 k-points, 360-point k-mesh for the field's response in a reduced basis): 5.9 min on 16 vCPUs (Intel Xeon).", "r²SCAN single point with band energies, 2 runs (12 atoms, 36 k-points): 7 s (bands at 105 k-points) and 10 s (bands at 189 k-points) on 16 vCPUs (AMD EPYC).", "r²SCAN single point with band energies, 2 runs (12 atoms, 36 k-points, bands at 15 k-points): 8 to 12 s each on 4 vCPUs (AMD EPYC).", "Together these used 1.7 vCPU-hours."]}}